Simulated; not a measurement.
{"material": "A free film of antipolar orthorhombic (Pbca) HfO2 with (100) faces, 6 layers of cations thick, at its crystal's own lattice, with 1 × (3 O replaced by 2 N) on each face of the cell", "series": ["A free film of antipolar orthorhombic (Pbca) HfO2 with (100) faces, 6 layers of cations thick, at its crystal's own lattice, with both faces ended alike. What changes is the ending.", "A free film of HfO2 with faces that come from the fluorite cube's {100}, 6 layers of cations thick, at its crystal's own lattice, with 1 × (3 O replaced by 2 N) on each face of the cell. What changes is the phase and its face.", "A free film of a compound in the phase antipolar orthorhombic (Pbca) with (100) faces, 6 layers of cations thick, at its crystal's own lattice, with 1 × (3 O replaced by 2 N) on each face of the cell. What changes is the compound."], "method": "Plane-wave PAW DFT in VASP 6.6.1, with static nuclei and a 600 eV cutoff, on a neutral periodic film of Hf12O18N4 with 14 Å of vacuum and a dipole correction. It was cut from the crystal's r²SCAN+rVV10 structure (indexed on a cell of 9.976, 5.215 and 5.042 Å at 90.0°, 90.0° and 90.0°), with a face of 5.042 × 5.215 Å at 90.0°. Energies are on a 2×2 k-mesh that is shifted off Γ. Levels are on a 2×2 one with Γ, which can miss a band's edge, and so are HSE06's energies, as differences from r²SCAN+rVV10's. One-shot HSE06 is HSE06's energy and levels on r²SCAN+rVV10's orbitals, without self-consistency. There is no vibrational energy, substrate or electrode. The learned potential PET-MAD, with an electrostatic term of ours, relaxed 1060 arrangements of a face on 2 cuts of the crystal, with the inside held, and then 57 whole films. It also relaxed 7 starts made from the forms that like films take at another thickness or strain, in a smaller cell or in a like compound. With steps from PET-MAD, r²SCAN+rVV10 relaxed 1 structure. No larger cell was searched, and no other phase unless this film or a like one fell into it. Every atom was free, with no symmetry. The other functionals' values are single points on that structure and on its crystal's. By our own marks, a film keeps its phase if at most a twentieth of its middle layers' bonds break, as few are new, and as vectors they lie within 0.35 Å of the crystal's on average. A bond that moves by over 1.2 Å counts as broken.", "known_errors": ["We have no measured energy for this sort of ending.", "The crystals' ionisation energies in HSE06, one-shot or self-consistent, against 9 from photoemission on oxides and GaN: 7% off on average (our mark is 10%), and 3 are too large in size; the changes between them are 71% off (mark 50%), and 24 of 27 go the right way. This missed our marks.", "A search with twice the effort, from another seed, found a lower form, by over 0.02 J/m², in 3 of 34 films with an ending or moved ions that keep their phase. The largest gain was 0.09 J/m², or 8% of their mean surface energy.", "The records give the forms so found, but a film with no such start may have missed as much.", "In PBEsol, Quantum ESPRESSO's energies for each area differ from VASP's by 1.1% on average, in 82 of our bare films.", "On average over the 348 of our bare HfO2 films that had both, one-shot HSE06 differs from self-consistent HSE06 by 0.3% in the energy for each area, +0.05 eV (+0.6%) in the ionisation energy and +0.13 eV (+2.5%) in the gap.", "Another code, our DFT code, with its own PAW files, puts the polar, antipolar and tetragonal crystals' r²SCAN+rVV10 energies over the monoclinic's within 2.1 meV per cation of VASP's, and within 3.5%."], "doubts": ["Some of these results are doubtful; see the notes after them."], "thickness_at_the_crystal's_density_nm": 1.5, "r²SCAN+rVV10_phase": "Of the 40 bonds that its middle has as cut, it has broken 0, and it has made 0 new. As vectors they lie 0.08 Å from the crystal's. The coordination there is 6.8. So it keeps its phase.", "energies": {"about": "The film's energy over that of its crystal and the gases, for the area of its two faces, so it's their mean. The cell takes up 4 NH3 and gives off 6 H2O, as free molecules at 0 K.", "surface_energy_J_per_m2": {"r²SCAN+rVV10": 5.544, "r²SCAN": 5.202, "PBEsol": 4.763, "LDA": 5.303, "one-shot HSE06": 4.734, "HSE06": 4.722, "spread_as_percent_of_the_main_value": 15}, "the_compound's_usual_phase": "monoclinic (P2₁/c)", "the_film's_energy_over_that_phase's_crystal_and_the_gases_meV_per_cation": {"r²SCAN+rVV10": 1540.3, "r²SCAN": 1466.9, "PBEsol": 1345.1, "LDA": 1479.4, "one-shot HSE06": 1351.8, "HSE06": 1349.4}, "its_own_crystal's_part_of_that_meV_per_cation": {"r²SCAN+rVV10": 24.0, "r²SCAN": 44.1, "PBEsol": 42.3, "LDA": 28.9, "one-shot HSE06": 56.9, "HSE06": 57.8}, "coverage": "3.80 × (3 O replaced by 2 N) per nm²", "energy_of_the_change_from_the_bare_film_eV": {"for": "each (3 O replaced by 2 N)", "r²SCAN+rVV10": 5.207, "r²SCAN": 5.07, "PBEsol": 4.619, "LDA": 5.145, "one-shot HSE06": 4.556, "HSE06": 4.548, "methods_agree_on_the_sign": "yes"}}, "r²SCAN+rVV10_stress": {"about": "The film's stress beyond its crystal's, as the mean of its two faces. It's positive where a face would shrink, and x is along the cell's first axis.", "surface_stress_N_per_m": {"xx": -1.48, "yy": 1.96, "xy": 5.41}}, "levels_eV": {"the_top's_vacuum_over_the_bottom's": {"r²SCAN+rVV10": 0.0, "r²SCAN": 0.0, "PBEsol": 0.0, "LDA": 0.0, "HSE06": 0.0}, "about_the_edges": "Against the vacuum beside each face. The film's own edges are its last filled and first empty levels, wherever in the film they lie. The crystal's edges are those of the bulk, placed by the mean potential at the middle layers' cations, so they leave out surface states and confinement.", "the_film's_own_edges": {"r²SCAN+rVV10": {"top": {"ionisation_energy": 6.6, "electron_affinity": 3.27}, "bottom": {"ionisation_energy": 6.6, "electron_affinity": 3.27}, "gap": 3.33}, "one-shot HSE06": {"top": {"ionisation_energy": 7.2, "electron_affinity": 2.94}, "bottom": {"ionisation_energy": 7.19, "electron_affinity": 2.93}, "gap": 4.26}, "HSE06": {"top": {"ionisation_energy": 7.19, "electron_affinity": 2.99}, "bottom": {"ionisation_energy": 7.19, "electron_affinity": 2.99}, "gap": 4.2}}, "the_crystal's_edges": {"r²SCAN+rVV10": {"top": {"ionisation_energy": 7.68, "electron_affinity": 2.76}, "bottom": {"ionisation_energy": 7.68, "electron_affinity": 2.76}, "gap": 4.92}, "one-shot HSE06": {"top": {"ionisation_energy": 8.45, "electron_affinity": 2.26}, "bottom": {"ionisation_energy": 8.44, "electron_affinity": 2.26}, "gap": 6.18}, "HSE06": {"top": {"ionisation_energy": 8.41, "electron_affinity": 2.32}, "bottom": {"ionisation_energy": 8.41, "electron_affinity": 2.32}, "gap": 6.09}}, "change_in_the_crystal's_ionisation_energy_from_the_bare_film_as_the_faces'_mean": {"r²SCAN+rVV10": -0.3, "one-shot HSE06": -0.3, "HSE06": -0.32, "methods_agree_on_the_sign": "yes"}}, "r²SCAN+rVV10_structure": {"about": "Coordinations are Hoppe's effective ones, with their weighted bond lengths. An anion's charge is Bader's, with its hydrogens'. A face's anions are those down to 1.2 Å under its outer layer of cations.", "space_group_within_0.05_A": "P-1", "its_cut_leaves_two_like_faces": true, "the_crystal": {"coordination": 6.9, "bond_A": 2.132, "bader_charge_e": 2.66, "anions": ["8 O on 3 cations at 2.10 Å, -1.32 e", "8 O on 4 cations at 2.17 Å, -1.34 e"]}, "layers_of_cations_from_the_top": {"coordination": [4.8, 5.8, 6.8, 6.8, 5.8, 4.8], "bond_A": [2.069, 2.115, 2.133, 2.133, 2.115, 2.069], "bader_charge_e": [2.45, 2.56, 2.66, 2.66, 2.56, 2.45]}, "spacings_between_them_A": [2.285, 2.67, 2.31, 2.67, 2.285], "their_changes_from_the_crystal's_percent": [-0.7, -0.7, 0.4, -0.7, -0.7], "each_face's_anions_and_any_foreign_ones_inside": {"top": ["2 N on 4 cations at 2.15 Å, -1.72 e", "2 O on 2 cations at 2.02 Å, -1.30 e"], "bottom": ["2 N on 4 cations at 2.15 Å, -1.72 e", "2 O on 2 cations at 2.02 Å, -1.30 e"]}, "cell_A": [[5.042, 0.0, 0.0], [0.0, 5.215, 0.0], [0.0, 0.0, 28.5]], "fractional_positions": {"O": "0.9913 0.2231 0.7552; 0.4913 0.7157 0.7278; 0.9781 0.2349 0.6636; 0.3708 0.6229 0.6069; 0.8621 0.8612 0.5983; 0.8752 0.3694 0.5739; 0.3697 0.1270 0.5725; 0.5022 0.7357 0.5091; 0.0001 0.7584 0.5070; 0.0006 0.2430 0.4930; 0.4985 0.2657 0.4909; 0.6310 0.8745 0.4275; 0.1255 0.6320 0.4261; 0.1386 0.1402 0.4017; 0.6298 0.3785 0.3931; 0.0225 0.7665 0.3364; 0.5094 0.2857 0.2722; 0.0094 0.7783 0.2448", "Hf": "0.7569 0.0018 0.7152; 0.2140 0.4424 0.7136; 0.7384 0.5102 0.6348; 0.2200 0.9695 0.6337; 0.2446 0.4670 0.5415; 0.7440 0.0323 0.5396; 0.2567 0.9691 0.4604; 0.7561 0.5344 0.4585; 0.7807 0.0319 0.3663; 0.2623 0.4912 0.3652; 0.7866 0.5591 0.2864; 0.2438 0.9996 0.2848", "N": "0.9853 0.7267 0.6818; 0.4831 0.2113 0.6755; 0.5176 0.7901 0.3245; 0.0154 0.2747 0.3182"}}, "notes_on_the_results": {"doubts": ["The bare film that its change counts from is only metastable, 0.37 J/m² over one that has left the phase, in r²SCAN+rVV10."]}, "run_times": ["a crystal's r²SCAN+rVV10 relaxation in VASP, with steps from PET-MAD, 2 runs (12 to 24 atoms): 473 to 482 s each on 16 vCPUs (AMD EPYC).", "a search of the faces with the learned potential PET-MAD, 7 runs (34 to 36 atoms): 126 to 842 s each on 16 vCPUs (AMD EPYC, Intel Xeon).", "a film's r²SCAN+rVV10 relaxation in VASP, with steps from PET-MAD, 8 runs (34 to 36 atoms): 342 to 1,116 s each on 16 vCPUs (AMD EPYC, Intel Xeon).", "relaxations with the learned potential PET-MAD, 11 runs (34 to 36 atoms): 23 to 121 s each on 8 vCPUs (AMD EPYC, Intel Xeon).", "a film's single points in VASP, in r²SCAN+rVV10, r²SCAN, PBEsol and the LDA, with Bader's charges by critic2, 2 runs (34 to 36 atoms): 364 to 494 s each on 16 vCPUs (AMD EPYC).", "a film's one-shot HSE06 single point in VASP, after one in r²SCAN+rVV10, 2 runs (34 to 36 atoms): 306 to 316 s each on 16 vCPUs (AMD EPYC, Intel Xeon).", "a film's HSE06 single point in VASP, after one in r²SCAN+rVV10, 2 runs (34 to 36 atoms): 1,150 to 1,524 s each on 32 vCPUs (AMD EPYC, Intel Xeon).", "a crystal's single points in VASP, in r²SCAN+rVV10, r²SCAN, PBEsol and the LDA, with Bader's charges by critic2 (24 atoms): 301 s on 8 vCPUs (AMD EPYC).", "a crystal's one-shot HSE06 single point in VASP, after one in r²SCAN+rVV10, 2 runs (24 atoms): 127 to 238 s each on 16 vCPUs (AMD EPYC, Intel Xeon).", "a crystal's HSE06 single point in VASP, after one in r²SCAN+rVV10, 3 runs (12 to 24 atoms): 583 to 3,796 s each on 32 vCPUs (AMD EPYC).", "a crystal's single points in VASP, in r²SCAN+rVV10, r²SCAN, PBEsol and the LDA, with Bader's charges by critic2, 2 runs (12 to 24 atoms): 176 to 325 s each on 16 vCPUs (AMD EPYC).", "a crystal's one-shot HSE06 single point in VASP, after one in r²SCAN+rVV10 (12 atoms): 135 s on 8 vCPUs (AMD EPYC).", "a molecule's r²SCAN+rVV10 relaxation in VASP, and its single points in the other functionals, 2 runs (3 to 4 atoms): 344 to 457 s each on 16 vCPUs (AMD EPYC, Intel Xeon)."]}